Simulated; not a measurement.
{"formula": "LiV3Co4Sb4", "space_group": "I-42m", "property": "orbital make-up of the electronic states", "method": {"name": "r²SCAN, with Löwdin's projections of the states", "program": "our DFT code", "known_error": "In our tests on 61 crystals, our DFT code and VASP agreed within 0.05 eV on a centre and 1 point on a share nine times in ten, but another choice of orbitals often changes a share by 10 to 60% of itself, and typically moves a centre by 0.1 eV, or by 0.3 for an early metal's d and 0.7 for a metal's p."}, "notes": ["Our DFT code projects the states on free atoms' orbitals, made orthogonal by Löwdin's method, and our own script averages over energy, so counts and shares are approximate.", "A shell's centre is the mean energy of the middle 80% of its filled states, over all its element's atoms, and its marks are the means around their 10% and 90% points. Its count includes its share of the bonds, so a formally empty shell has one too.", "Energies are from the valence-band top, and states are counted down to −12 eV, or −17 for V 3d, Sb 5s and Sb 5p. A shell may have gaps between its marks, so its centre is a mean and needn't be a level. Weight in a distant band can pull a mark far out, and the centre too.", "The shares of the highest filled and the lowest empty state are means over any states that are degenerate with them. Those within 0.3 eV can differ, since a flatter band nearby can outweigh that state.", "The rest of the states lies in shells that aren't named, such as most elements' outer s, or in no orbital, as between the atoms. Most metals' empty p shells aren't projected on, so their neighbours' counts and shares take in part of that weight.", "These states are calculated without spin–orbit coupling, which would split Sb 5p."], "caution": "The crystal's structure or ground state is in some doubt; see the notes after the results.", "values": {"filled_shells": {"V 3d": {"electrons_per_atom": 3.9, "centre_eV": -1.64, "lower_mark_eV": -4.1, "upper_mark_eV": -0.3}, "Co 3d": {"electrons_per_atom": 8.0, "centre_eV": -1.64, "lower_mark_eV": -3.3, "upper_mark_eV": -0.6}, "Sb 5s": {"electrons_per_atom": 1.6, "centre_eV": -9.98, "lower_mark_eV": -10.9, "upper_mark_eV": -6.8}, "Sb 5p": {"electrons_per_atom": 3.8, "centre_eV": -3.51, "lower_mark_eV": -5.4, "upper_mark_eV": -0.9}}, "shares_within_0.3_eV_of_the_valence_band_top_percent": {"Co 3d": 44, "V 3d": 33, "Sb 5p": 15, "the rest": 7}, "shares_within_0.3_eV_of_the_conduction_band_bottom_percent": {"V 3d": 85, "Co 3d": 10, "Sb 5p": 2, "Sb 5s": 1, "the rest": 2}, "shares_of_the_highest_filled_state_percent": {"Co 3d": 44, "V 3d": 34, "Sb 5p": 14, "the rest": 8}, "shares_of_the_lowest_empty_state_percent": {"V 3d": 92, "Co 3d": 7, "the rest": 1}}, "structure": {"cell": {"a": 5.76, "c": 11.497}, "sites": [["Li", "2a", 0, 0, 0], ["V", "2b", 0, 0, 0.5], ["V", "4d", 0, 0.5, 0.25], ["Co", "8i", 0.2326, 0.2326, 0.369], ["Sb", "4c", 0, 0.5, 0], ["Sb", "4e", 0, 0, 0.2373]], "relaxed_in": "r²SCAN", "starting_structure": "a calculated one from the Open Quantum Materials Database"}, "ground_state": {"method": "r²SCAN", "program": "our DFT code", "energy_above_hull_meV_per_atom": 0, "magnetic_order": "none"}, "notes_on_the_results": {"notes": ["The remaining notes are on the crystal's structure and ground state.", "Without spin–orbit coupling, a narrow gap in r²SCAN of a compound of Sb, Te, Hg or Tl can be too wide as well as too narrow."]}, "run_times": {"this_property": ["Our DFT code, r²SCAN single point with density of states (12 atoms, 6×6×6 k-mesh, 11×11×11 k-mesh for the density of states): 48 s on 16 vCPUs (Intel Xeon)."]}}